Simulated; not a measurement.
{"film": "amorphous InGaZnO₄", "defect": "one added H", "method": "Plane-wave PAW DFT in VASP 6.6.1, with the potentials In_d, Ga_d_GW, Zn, O and H, at 450 eV, in a periodic amorphous cell of about 72 metal atoms, made self-consistent at the one k-point (¼, ¼, ¼). Each run begins with a rough one in PBEsol, which in a charged cell gives a BRMIX warning, as it starts from neutral atoms. Every run is a single point at a structure that r²SCAN relaxed in our DFT code, in a cell that a learned potential had quenched. A defect's structure is a minimum from a search about one site. It needn't be the lowest there, nor its charge the stable one. The cell has one defect for about 100 O, and a uniform background cancels any charge. Its O are matched to the perfect film's by the least movement, which also names any vacant site, and a distance from the defect is from the nearest of that site and its H. r²SCAN and LAK are meta-GGAs, and HSE06 is a screened hybrid. A hyperfine coupling, as ESR or ENDOR sees it, is between the cell's one unpaired electron and a nucleus, with the atoms at rest, scalar relativity and no spin–orbit coupling. It has an isotropic (Fermi contact) part and a dipolar one, and its principal values include both. The core's polarisation is included for O, and left out for the metals. The nuclear g-factors are 5.586 for ¹H, −0.758 for ¹⁷O, 1.231 for ¹¹⁵In, 1.344 for ⁶⁹Ga and 0.350 for ⁶⁷Zn, from PySCF's table. An atom's spin is that within its own sphere, so the atoms' spins add up to less than one, and H's small sphere holds only about 37% of a neutral H atom's. The spread is the share of the atoms over which the spin lies, by the participation ratio of their spins' sizes. The pattern's standard deviation is that in field of all the ESR lines together, resolved splittings included, from the couplings of all the cell's In, Ga and H, taken as those isotopes, over all directions, at a g of 2 and in a much greater field. It isn't one line's width, and where one nucleus gives most of it, ESR may see separate lines. In, Ga and Zn count as bonded to O within 2.65, 2.35 and 2.5 Å, and to H within 2.45, 2.2 and 2.25, and H to O within 1.3.", "film's_making": "The film is modelled by 8 cubic, periodic and stoichiometric cells of 168 atoms, with no surface and no hydrogen of their own. A learned potential cooled each from a melt, at 10 K/ps from 1,900 to 700 K, at no pressure. r²SCAN relaxed the cells to zero pressure, though a cube keeps a shear stress of about 1 GPa, and aged them: it put a vacancy (neutral, and +2) or a proton at each O, or a hydride beside each metal atom, relaxed, undid that and relaxed again, and kept any form that was over 0.04 eV lower with no O–O or metal–metal bond. A wider search can still find lower ones. A sputtered or ALD film isn't made so, and its structure may differ.", "known_errors": "Such a form is almost never the stable one, and many sites have none. Of about 2,100, 99% lay over the mean of the two neighbouring charges in HSE06, and a neutral H atom by 1.7 to 3.2 eV. In eight small radicals in r²SCAN, each element's largest principal values were on average within 3% of those of PySCF with all electrons. In another, whose spin lies in a p orbital of O, r²SCAN's isotropic part there was 50% too large, and HSE06's 4%. At a Zn with spin in its d shell, the core's term that is left out can exceed the isotropic coupling. In six defects' cells in r²SCAN, four k-points moved the largest isotropic coupling by at most 3%, though in three the gap closed, so a larger cell, which wasn't tried, might not hold the electron so. LAK's and HSE06's values are at r²SCAN's structure, and would differ at their own. No second code has repeated a film.", "lab_check": "Against the largest principal values at ten nuclei, of interstitial Zn in ZnSe, H in CaF₂, muonium in MgO and the radicals ZnH, GaO and InO, HSE06's median miss was 5%, with eight within 30%, which passes our bars of 15% and three quarters. r²SCAN's was 5%, and LAK's 6%. But the only Ga and In among them, in GaO and InO, were 46 and 68% too small in HSE06, 30 and 44% in r²SCAN, and 10 and 12% in LAK. We found no measured coupling of a vacancy, or in a film.", "series": "Hyperfine couplings: added H atoms in amorphous InGaZnO₄", "cell": {"name": "cell 3, site 99", "atoms_with_no_defect": "In24 Ga24 Zn24 O96", "side_Å": 12.92, "film's_density_g/cm³": 5.84}, "charge": "0", "hydrogen_is": "H on metal", "about_this_form": ["This form is a minimum in r²SCAN, but not in HSE06. Relaxing it in HSE06 in our DFT code led to another structure, with a move of 1.6 Å and a formation energy about 1.9 eV lower, whose highest electron lies in the conduction band. All values here, HSE06's included, are at r²SCAN's structure."], "electrons": "one fewer than O²⁻, OH⁻, H⁻ and H₂ need, as with a neutral H atom or a hole on O", "energy_over_the_mean_of_the_two_neighbouring_charges'_forms_(at_−1,_the_one_that_was_searched_as_H⁻_on_metal)_in_HSE06_in_dft,_which_is_positive_if_this_form_is_never_the_stable_one_eV": 2.24, "spin's_spread": {"r²SCAN": 0.068, "LAK": 0.07, "HSE06": 0.052}, "atom_with_the_most_spin_in_its_sphere": {"r²SCAN": "H 168", "LAK": "H 168", "HSE06": "H 168"}, "nuclei,_which_are_any_H_and_the_atoms_with_the_most_spin_or_contact_density": [{"nucleus": "¹H of atom 168", "neighbours_(and_how_many_O_each_metal_has)": "Zn at 1.67 Å (4 O), In at 1.91 Å (5 O); nearest O at 2.31 and 2.31 Å", "spin_in_s,_p_and_d": {"r²SCAN": "0.152 0.001 0.000", "LAK": "0.148 0.001 0.000", "HSE06": "0.193 0.000 0.000"}, "isotropic_coupling_MHz": {"HSE06": 739}, "principal_values_MHz": {"HSE06": [736, 737, 742]}}, {"nucleus": "¹⁷O of atom 139", "neighbours_(and_how_many_O_each_metal_has)": "Ga at 1.86 Å (4 O), Zn at 1.99 Å (4 O), Zn at 2.03 Å (4 O), In at 2.34 Å (6 O)", "from_the_defect_Å": 2.31, "in_the_perfect_film": "Ga at 1.85 Å (4 O), Zn at 1.96 Å (4 O), Zn at 2.03 Å (4 O), In at 2.35 Å (6 O)", "moved_from_there_Å": 0.14, "spin_in_s,_p_and_d": {"r²SCAN": "0.004 0.122 0.000", "LAK": "0.005 0.128 0.000", "HSE06": "0.005 0.139 0.000"}, "isotropic_coupling_MHz": {"HSE06": -31.4}, "principal_values_MHz": {"HSE06": [-4.4, -4.5, -85.4]}}, {"nucleus": "⁶⁷Zn of atom 54", "neighbours": "O at 1.93, 1.99, 2.02 and 2.04 Å; H at 1.67 Å; nearest metal In at 2.95 Å", "from_the_defect_Å": 1.67, "in_the_perfect_film": "O at 1.95, 1.96, 1.96 and 2.02 Å; nearest metal In at 2.97 Å", "moved_from_there_Å": 0.14, "spin_in_s,_p_and_d": {"r²SCAN": "-0.008 -0.010 0.094", "LAK": "-0.008 -0.012 0.101", "HSE06": "-0.010 -0.010 0.087"}, "isotropic_coupling_MHz": {"HSE06": -43.0}, "principal_values_MHz": {"HSE06": [-24.1, -45.8, -59.1]}}, {"nucleus": "¹⁷O of atom 154", "neighbours_(and_how_many_O_each_metal_has)": "Zn at 1.95 Å (4 O), Zn at 2.04 Å (4 O), In at 2.13 Å (5 O), In at 2.38 Å (6 O)", "from_the_defect_Å": 2.61, "in_the_perfect_film": "Zn at 1.96 Å (5 O), Zn at 2.02 Å (4 O), In at 2.12 Å (5 O), In at 2.42 Å (6 O)", "moved_from_there_Å": 0.06, "spin_in_s,_p_and_d": {"r²SCAN": "0.002 0.061 0.000", "LAK": "0.002 0.064 0.000", "HSE06": "0.002 0.063 0.000"}, "isotropic_coupling_MHz": {"HSE06": -10.9}, "principal_values_MHz": {"HSE06": [1.3, 1.4, -35.4]}}, {"nucleus": "¹¹⁵In of atom 2", "neighbours": "O at 2.07, 2.12, 2.19, 2.23 and 2.35 Å; H at 1.91 Å; nearest metal Zn at 2.96 Å", "from_the_defect_Å": 1.91, "in_the_perfect_film": "O at 2.08, 2.09, 2.12, 2.16 and 2.27 Å; nearest metal Zn at 2.94 Å", "moved_from_there_Å": 0.11, "spin_in_s,_p_and_d": {"r²SCAN": "-0.003 0.004 0.023", "LAK": "-0.002 0.004 0.022", "HSE06": "-0.004 0.005 0.026"}, "isotropic_coupling_MHz": {"HSE06": -144}, "principal_values_MHz": {"HSE06": [-93, -164, -173]}}, {"nucleus": "¹¹⁵In of atom 14", "neighbours": "O at 2.05, 2.09, 2.13, 2.13 and 2.22 Å; nearest metal Zn at 2.95 Å", "from_the_defect_Å": 2.86, "in_the_perfect_film": "O at 2.05, 2.09, 2.12, 2.12 and 2.23 Å; nearest metal Zn at 2.97 Å", "moved_from_there_Å": 0.02, "spin_in_s,_p_and_d": {"r²SCAN": "-0.001 -0.001 0.000", "LAK": "-0.001 -0.002 0.000", "HSE06": "-0.001 -0.002 -0.001"}, "isotropic_coupling_MHz": {"HSE06": -29.2}, "principal_values_MHz": {"HSE06": [-28.8, -29.2, -29.5]}}, {"nucleus": "¹¹⁵In of atom 17", "neighbours": "O at 2.10, 2.15, 2.18, 2.23, 2.24 and 2.34 Å; nearest metal Ga at 2.98 Å", "from_the_defect_Å": 4.17, "in_the_perfect_film": "O at 2.10, 2.16, 2.17, 2.23, 2.24 and 2.35 Å; nearest metal Zn at 2.97 Å", "moved_from_there_Å": 0.02, "spin_in_s,_p_and_d": {"r²SCAN": "-0.001 -0.001 0.001", "LAK": "-0.002 -0.001 0.000", "HSE06": "-0.001 -0.001 0.000"}, "isotropic_coupling_MHz": {"HSE06": -37.5}, "principal_values_MHz": {"HSE06": [-36.6, -37.7, -38.3]}}], "ESR_pattern's_standard_deviation_mT": {"whole": {"r²SCAN": 15.4, "LAK": 14.0, "HSE06": 21.0}, "without_the_nucleus_that_adds_most": {"r²SCAN": 11.1, "LAK": 9.6, "HSE06": 14.5}}, "run_times": ["r²SCAN single point with spin, and hyperfine couplings, in VASP (169 atoms): 2,088 s on 16 vCPUs (AMD EPYC).", "LAK single point with spin, and hyperfine couplings, in VASP (169 atoms): 2,556 s on 16 vCPUs (Intel Xeon).", "HSE06 single point with spin, and hyperfine couplings, in VASP (169 atoms): 5,061 s on 32 vCPUs (AMD EPYC)."]}